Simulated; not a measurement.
{"formula": "Sc3AsO7", "space_group": "C222_1", "property": "lattice thermal conductivity", "of": {"temperature_K": 300}, "method": {"name": "harmonic phonons by finite displacements in r²SCAN", "program": "Our DFT code for the forces and phonopy 4.13 for the interpolation, with our own scripts for the force constants and sums", "known_error": "In our tests of r²SCAN, 11 of 136 crystals with a measured structure had an imaginary mode, and in 7 crystals whose lowest mode was at 20i to 73i cm⁻¹, VASP's lay within 9 cm⁻¹ of it."}, "notes": ["Wavevectors q are in the reciprocal axes of the conventional cell. After ≡ comes the shortest equivalent one.", "The remaining notes are on the crystal's structure and ground state.", "The gap in r²SCAN is typically 20 to 30% too narrow, by our tests."], "caution": "Some of these results are doubtful; see the notes after them.", "structure": {"cell": {"a": 6.989, "b": 9.729, "c": 6.885}, "sites": [["Sc", "4a", 0.0318, 0, 0], ["Sc", "8c", 0.2326, 0.268, 0.7546], ["As", "4a", 0.5018, 0, 0], ["O", "4b", 0, 0.1285, 0.25], ["O", "4b", 0, 0.5646, 0.25], ["O", "4b", 0, 0.8576, 0.25], ["O", "8c", 0.1806, 0.3718, 0.0362], ["O", "8c", 0.1964, 0.3775, 0.4708]], "relaxed_in": "r²SCAN", "starting_structure": "a calculated one from the Alexandria database"}, "values": {"conductivity_W_per_m_K": null}, "ground_state": {"method": "r²SCAN", "program": "our DFT code", "energy_above_hull_meV_per_atom": 18, "magnetic_order": "none"}, "notes_on_the_results": {"notes": ["No conductivity was calculated, since the Boltzmann equation needs every phonon to be real.", "There are imaginary modes at 1 of the 6 wavevectors that were calculated. The lowest calculated mode is 30i cm⁻¹ at the zone-boundary point q = (1, 0, 0) ≡ (0, 1, 0). It has 59% of its kinetic energy on O and 41% on Sc. O moves furthest. So the crystal would distort at 0 K, unless zero-point motion prevents it. Heat can make such a structure stable, which harmonic phonons can't show."]}, "run_times": {"this_property": ["Our DFT code, r²SCAN single point (22 atoms, 4×4×4 k-mesh): 19 s on 4 vCPUs (AMD EPYC).", "Our DFT code, r²SCAN single point, 157 runs: from 8 s (22 atoms, 4×4×4 k-mesh) to 29 s (44 atoms, 32 k-points) on 16 vCPUs (AMD EPYC), summing to 49 min.", "Our DFT code, r²SCAN DFPT permittivity and Born charges with their ground state (22 atoms, 48 k-points, further k-points of its own for the field's response): 21 s on 16 vCPUs (AMD EPYC).", "phonopy, phonon spectrum and thermal properties from given force constants (22 atoms): 4 s on 4 vCPUs (AMD EPYC).", "phonopy, phonon density of states from given force constants (22 atoms): 2 s on 4 vCPUs (AMD EPYC).", "Together these used 13 vCPU-hours."]}}